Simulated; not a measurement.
{"formula": "Y4Fe3Ga16", "space_group": "P4/mmm", "property": "electric field gradients and quadrupole couplings", "method": {"name": "r²SCAN", "program": "dft", "known_error": "In our tests on 74 crystals, none a known magnet or with a U, 83 quadrupole couplings lay typically 10% from the measured ones, but small ones can be far off, and in four salts with nearly degenerate d orbitals Fe's Mössbauer splittings were mostly 1.6 to 3 times too large."}, "notes": ["The gradients are for atoms at rest. Vzz is the tensor's principal value of largest size. A coupling is the size of eQVzz/h, for the isotope's tabulated quadrupole moment Q (Stone, IAEA, INDC(NDS)-0833, 2021). A site's number counts its element's sites in the structure's order.", "The remaining notes are on the crystal's structure and ground state.", "r²SCAN puts the magnetic metals Cr, Fe and Co too low in energy beside many of their compounds, so one that has been made can seem unstable, most of all where that element is among its competing phases.", "r²SCAN can give a metal moments that are too large, or that the real one lacks, and can choose the wrong order."], "caution": "Some of these results are doubtful; see the notes after them.", "values": {"sites": {"Y": {"Vzz_1e21_V_per_m2": 1.92, "asymmetry": 0.81}, "Fe1": {"Vzz_1e21_V_per_m2": -1.37, "asymmetry": 0.0}, "Fe2": {"Vzz_1e21_V_per_m2": -2.72, "asymmetry": 0.54}, "Ga1": {"Vzz_1e21_V_per_m2": -1.18, "asymmetry": 0.03, "Vzz_axis": "along c (towards a neighbouring Fe)", "isotope": "69Ga", "quadrupole_coupling_size_MHz": 4.89, "highest_NQR_line_MHz": 2.45}, "Ga2": {"Vzz_1e21_V_per_m2": 6.85, "asymmetry": 0.01, "Vzz_axis": "along c", "isotope": "69Ga", "quadrupole_coupling_size_MHz": 28.3, "highest_NQR_line_MHz": 14.2}, "Ga3": {"Vzz_1e21_V_per_m2": 3.26, "asymmetry": 0.26, "Vzz_axis": "along c", "isotope": "69Ga", "quadrupole_coupling_size_MHz": 13.5, "highest_NQR_line_MHz": 6.81}, "Ga4": {"Vzz_1e21_V_per_m2": 12.0, "asymmetry": 0.33, "Vzz_axis": "at 88° to its shortest bond (to Fe)", "isotope": "69Ga", "quadrupole_coupling_size_MHz": 49.6, "highest_NQR_line_MHz": 25.2}}}, "structure": {"cell": {"a": 6.025, "c": 11.132}, "sites": [["Y", "4i", 0, 0.5, 0.1918], ["Fe", "1a", 0, 0, 0], ["Fe", "2e", 0, 0.5, 0.5], ["Ga", "2g", 0, 0, 0.2208], ["Ga", "2h", 0.5, 0.5, 0.1953], ["Ga", "4j", 0.2841, 0.2841, 0], ["Ga", "8r", 0.2487, 0.2487, 0.3838]], "relaxed_in": "r²SCAN", "starting_structure": "a calculated one from the Alexandria database"}, "ground_state": {"method": "r²SCAN", "program": "dft", "energy_above_hull_meV_per_atom": 10, "magnetic_order": "antiferromagnetic"}, "notes_on_the_results": {"notes": ["By Löwdin's projections, Ga2's p orbital along the axis of Vzz holds 0.58 electrons, and the two across it 0.74 each on average; Ga3's p orbital along the axis of Vzz holds 0.71 electrons, and the two across it 0.75 each on average; Ga4's p orbital along the axis of Vzz holds 0.54 electrons, and the two across it 0.79 each on average. These counts move charge from anions to cations, so they compare only between sites with like neighbours, and to about 0.03 electron. In our tests such counts followed large changes of a gradient, but not always those of about 10%.", "At Y, Fe1 and Fe2, a coarser mesh of k-points may change the gradient by up to a quarter, or by 0.04 × 10²¹ V/m² where it is small.", "The gradients are those of the magnetic state, whose order, uneven filling of the orbitals or slight distortion can give a site a gradient or an asymmetry that the structure's symmetry forbids. Where it makes a site's atoms differ, the largest is given. Vzz runs from +1.85 to +1.92 at Y. An NQR line leaves out the hyperfine field of that order, which would split it.", "Where the asymmetry is near 1, Vzz's sign and axis say little.", "The remaining notes are on the crystal's structure and ground state.", "In its magnetic order, a distortion shifts atoms by up to 0.01 Å, which is averaged out in the structure that is given."]}, "run_times": {"this_property": ["r²SCAN single point with electric field gradients, 2 runs (46 atoms, spin-polarised): 89 s (64 k-points) and 8.0 min (144 k-points) on 16 vCPUs.", "r²SCAN single point (46 atoms, 128 k-points, spin-polarised): 5.8 min on 16 vCPUs (Intel Xeon).", "Together these used 4.1 vCPU-hours."]}}